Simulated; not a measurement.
{"formula": "Sr8Mg2Au", "space_group": "C2/m", "property": "magnetic ground state among collinear orders", "method": {"name": "r²SCAN", "program": "dft", "known_error": "On metals with no moment on V to Ni or in an f shell in our tests, it told rightly whether a magnet has a net moment or is an antiferromagnet in 4 of 7, gave moments to 7 of 18 that have no magnetic order, and made weak magnets' moments several times too large. Its competing phases and elements may have used any of our builds. Put on one zero, their energies agreed within 0.13 meV per atom in nine of ten, but about one magnetic run in fifty ended in another state."}, "notes": ["The moments are spins alone, and a site's is that within a sphere whose radius is about 0.4 of its atom's shortest bond.", "The values with spin–orbit coupling rest on a further run, with no atom moved and the spins started along c. All the others leave it out.", "This is the lowest state found from two collinear starts."], "caution": "Some of these results are doubtful; see the notes after them.", "values": {"magnetic_order": "ferromagnetic", "kind_of_order_is_decided_in_this_method": false, "net_moment_μB_per_formula_unit": 0.73, "magnetisation_T": 0.018, "site_moments_μB": {"Mg": 0.03}, "spin_polarisation_at_fermi_level_percent": -4, "with_spin_orbit": {"net_spin_moment_μB_per_formula_unit": 1.33}, "without_it_on_the_same_k_points": {"net_spin_moment_μB_per_formula_unit": 1.43}}, "structure": {"cell": {"a": 20.89, "b": 6.063, "c": 7.846, "beta": 108.27}, "sites": [["Sr", "4i", 0.0911, 0, 0.4172], ["Sr", "4i", 0.1451, 0, 0.9564], ["Sr", "4i", 0.2906, 0, 0.7062], ["Sr", "4i", 0.4797, 0, 0.2114], ["Mg", "4i", 0.3182, 0, 0.277], ["Au", "2a", 0, 0, 0]], "relaxed_in": "r²SCAN", "starting_structure": "a calculated one from the Alexandria database"}, "ground_state": {"method": "r²SCAN", "program": "dft", "energy_above_hull_meV_per_atom": 64}, "notes_on_the_results": {"notes": ["The polarisation is averaged over about 0.1 eV, and is negative since it favours the minority spin.", "The magnetic order is undecided, since no order with opposed spins was tried. The values are for parallel spins. DFT often gives a metal weak moments that the real one lacks, so this one's may not be real.", "Its states at the Fermi level have no value with spin–orbit coupling, since the ground state and the further runs with it and without it don't all have the same net moment, which may or may not be the coupling's doing."]}}